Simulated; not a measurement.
{"formula": "Ag2Pd3O8", "space_group": "C2/m", "property": "plasma frequency and Fermi velocity", "method": {"name": "r²SCAN", "program": "The DFT code and BoltzTraP2 26.3.1", "known_error": "In our tests on 28 metals, its plasma frequencies missed the measured ones by 13% in the median and were mostly too high, most of all in the magnets Fe and FeSn, at 1.7 and 2.6 times the measured."}, "notes": ["BoltzTraP2 interpolated the bands from 1025 irreducible k-points. The sums over the Fermi surface are at 300 K, without spin–orbit coupling. The plasma frequency is Drude's, unscreened. All electrons are taken to have one mean free path λ, which isn't calculated. Correlations that make electrons heavier are left out.", "These are the figures of the magnetic order that is given, and can change much with that order.", "The remaining notes are on the crystal's structure and ground state.", "Without a U, r²SCAN can turn an insulating oxide or halide with moments into a metal.", "r²SCAN can give a metal moments that are too large, or that the real one lacks, and can choose the wrong order."], "caution": "The crystal's structure or ground state is in some doubt; see the notes after the results.", "values": {"plasma_frequency_eV": 0.94, "rms_fermi_velocity_1e5_m_per_s": 1.08, "resistivity_times_mean_free_path_1e-16_ohm_m2": 65.0, "lowest_plasma_frequency_eV": 0.61, "highest_plasma_frequency_eV": 1.29, "resistivity_times_mean_free_path_along_best_axis_1e-16_ohm_m2": 38.4, "resistivity_times_mean_free_path_along_worst_axis_1e-16_ohm_m2": 132, "spin_polarisation_of_current_percent": -2}, "structure": {"cell": {"a": 10.709, "b": 6.099, "c": 5.164, "beta": 106.54}, "sites": [["Ag", "4i", 0.2837, 0, 0.8847], ["Pd", "2a", 0, 0, 0], ["Pd", "4h", 0, 0.2541, 0.5], ["O", "4i", 0.0989, 0, 0.3934], ["O", "4i", 0.397, 0, 0.5753], ["O", "8j", 0.1124, 0.2215, 0.8801]], "relaxed_in": "r²SCAN", "starting_structure": "a calculated one from the Alexandria database"}, "ground_state": {"method": "r²SCAN", "program": "dft", "energy_above_hull_meV_per_atom": 63, "magnetic_order": "ferromagnetic", "kind_of_order_is_decided_in_this_method": false}, "notes_on_the_results": {"notes": ["The plasma frequency is 1.29 eV along b, 0.80 at 3° from c and 0.61 at 3° from the normal to the bc plane, with a root mean square of 0.94.", "The resistivity times λ is 38.4 × 10⁻¹⁶ Ω m² along b, 79.9 at 4° from c and 132 at 4° from the normal to the bc plane, with a harmonic mean of 65.0.", "The mean plasma frequency is 0.66 eV for the majority spin and 0.67 eV for the minority spin, which add in squares. In these sums the two spins have 0.16 and 0.20 states per eV and atom, with root-mean-square velocities of 1.14 and 1.04 × 10⁵ m/s. With one relaxation time, the current's spin polarisation is 2%, in favour of the minority spin.", "The remaining notes are on the crystal's structure and ground state.", "The magnetic order is undecided, since the lowest states are too close to rank with confidence."]}, "run_times": {"this_property": ["r²SCAN single point with band energies, 6 runs (13 atoms, 576 k-points, spin-polarised): from 28 s (bands at 512 k-points) to 57 s (bands at 320 k-points) on 16 vCPUs (AMD EPYC), summing to 4.5 min.", "BoltzTraP2, band interpolation and Boltzmann transport, 3 runs (13 atoms, 8 bands): from 4 s (150 irreducible k-points) to 7 s (1,025 irreducible k-points) on 4 vCPUs (AMD EPYC), summing to 17 s.", "Together these used 74 vCPU-minutes."]}}